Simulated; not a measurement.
{"film": "Mo", "face": "Mo(111)", "precursor": "Mo(CH2CHCH2)Cp(CO)2", "co_reactants": ["O2", "H2"], "abbreviations": {"CpH": "cyclopentadiene, C5H6", "Cp": "cyclopentadienyl, C5H5"}, "about": "A calculated cycle of thermal atomic layer deposition (ALD), in growth on one face of the film itself, so it says nothing of nucleation on another material. Its values are calculated, and use a measurement only where they say so. The precursor and the process may never have been tried, and volatility wasn't calculated. * marks an adsorbed species, (g) a gas and (s) a solid. Formulas show which atoms are joined, and no multiple bonds.", "caveat": "In rev-vdW-DF2's tests of this slab with Cl, CO and an adatom, a finer k-mesh than the energies' moved an energy of adsorption by up to 0.03 eV (1.5%), a wider cell (where the site was the same) by 0.010 eV (0.6%), and more held layers by 0.06 eV (3.7%), where the percentages are of those energies' mean size.", "series": ["Thermal ALD on Mo(111) with O2 and then H2, in which the metal's precursor changes", "Thermal ALD on Mo(111) from Mo(CH2CHCH2)Cp(CO)2, in which the co-reactant changes", "Thermal ALD from Mo(CH2CHCH2)Cp(CO)2 and O2 and then H2, in which the film or its face changes"], "conditions": "Mo(CH2CHCH2)Cp(CO)2 at 10 Pa for 2 s, then O2 at 100 Pa for 10 s, then H2 at 100 Pa for 10 s, each followed by 5 s in vacuum.", "method": {"slab": "The slab was cut from the crystal at rev-vdW-DF2's lattice (a = 3.149 Å), and is 9.7 Å thick, with its lowest 50% of atoms held. In rev-vdW-DF2 its surface energy is 8% above that of the lowest face that was tried, (110).", "dft": "Plane-wave PAW DFT in our DFT code. Each adsorbed fragment and each step was calculated alone on a slab about 11 to 14 Å wide. Learned potentials proposed poses and paths, and rev-vdW-DF2 gave the structures and the adsorbates' harmonic vibrations. r²SCAN+rVV10, optB88-vdW and RPBE are single points on those. optB88-vdW is close kin to rev-vdW-DF2, so their agreement shows little. RPBE has no dispersion, and can leave a molecule unbound on those structures, which acts as a false barrier to its landing, so its kinetics means little for bulky precursors.", "network": "The steps were listed by rule: the loss of each ligand, the scissions of small fragments, chosen transfers of H and of ligands, and the ways to volatile products. A step outside that list may be faster. A metal complex or silane that any of our cycles doses is taken only in the pose in which it lands, even where a step makes it on the face. Some have a form that is lower by 0.2 to about 2 eV, so such a step can be far too slow. A larger ligand breaks down only by the one or two routes that a rough search with the learned potential PET-MAD found easiest, and takes H in one order. That choice matters: for one Ru precursor, adding other cycles' carbon fragments cut the growth 7 to 600 times, and the precursor's own deposition thousands of times.", "rates": "Harmonic transition-state theory, on the adsorbates' own modes less a saddle's lowest, with those under 50 cm⁻¹ raised to that, and ideal gases with their full entropy. There's no tunnelling, and equivalent paths count once. Diffusion and a molecule's landing in its adsorbed state are assumed to have no barrier. An atom joins or leaves a solid, with no barrier, as a bare adatom. On a flat face a lone one usually lies well above the solid, so the last ligand may leave more easily at a real step or island. A metal atom can also do so with one of the face's O, as at a kink, and in a further run with one halogen. Either can give etching, which may or may not be real. Where DFT's layers of a compound film's own elements, or of Al or Zn, gather into islands, atoms also pass straight between those and the solids, which can speed etching as well as growth, though a step's values are a lone adatom's. Other atoms first have to leave theirs.", "simulation": "Our own mean-field rate equations, with 15 sites a nm² and nothing fitted to measurements, ran from the clean face for up to 100 cycles. Residues can go on building up for thousands, so even a growth that isn't marked as still changing may later fall, or stop. By-products never return, one with a metal, Si or B but no C or H leaves no faster than its vapour pressure in that functional allows (where it isn't also a reactant, and the calculated solids and 100 Pa of O2 can make it up; RPBE's is often many powers of ten above the others', and can give false etching), and the face keeps its structure. In a cycle, residues stay on top and block the face, and a solid that their chemical potentials favour is only noted. The precursor was also run by itself, on the steps that all its cycles on this face share, and once more with its metal's carbides, nitrides, oxides and phosphides free to grow and one atomic layer of the film within reach. Any carbon of its own can also become graphite, with no barrier, in a third such run, and in no other. In those three its own O, and its N except on a nitride, are crowded as its other fragments are. No other solid has a surface of its own, so the model can miss the growth of an oxide that ends a real window. The cycles ended sooner only where they repeated exactly, or were very slow to integrate. Any others are marked as still changing if their deposit varied by over 5% plus 0.005 atoms a nm² in the last 30, unless they swing. A swing's mean can depend on the time steps. Bare foreign adatoms that are under 1e-20 a site name no solid, unless the face also holds islands of them, or bare carbon chains.", "crowding": "A fragment's binding weakens as in DFT's layers of it, or of one with the same two or more atoms other than H, and steeply beyond the densest, which a small cell can make too sharp for a large ligand. Any other, and NH3, is raised by the layer's spreading pressure times its van der Waals footprint, and if it's volatile by at most its binding. Any attraction in DFT's layers is left out, unless single atoms gather into islands. A gas with a calculated vapour pressure counts as volatile above 1e-4 Pa, a sharp switch that can itself start or stop the growth. Only this cycle's own layers lend their curves, so another cycle on this face may crowd the same fragment differently. A molecule that may lie on top of the layer takes almost no room, so one that evaporates slowly can pile up past a layer. A metal complex's saddle is raised as its reactants are, and any other by the mean of its two sides. There are no hydrogen bonds between unlike species, so NH3 and H2O are hindered too much. In 5678 of our rev-vdW-DF2 calculations of a fragment or a saddle in a layer of another, made after this rule was chosen, the mean rise was 0.52 eV, and 0.80 eV by this rule, whose mean error was 0.50 eV (77% of the rises' mean size). 40% of those layers were of O, CO, Cl or F, and 75% on pure metals. A full layer can jam, since a step's products need their whole size in it, which can give a false lack of growth. Growth can be very sensitive to those sizes: making one residue 7% smaller cut one cycle's a hundredfold, and giving fragments that differ only in H their own sizes, in place of one, moved some onsets by over 200 K, in several functionals alike. The model also assumes that H crowds only H, that bare metal atoms crowd only each other, that a co-reactant's own O, N, halogen, Si, B, Al or Zn species crowd only each other (but for O beside a halide or oxide precursor), and that all the rest crowd each other. In DFT's layers those groups do crowd each other. The assumption stands in for a real layer's defects and for reactions on top of it, so the groups' amounts can add up to more than a real face holds. One further run has a single group. Where a layer was calculated in two cells, and its lone fragment binds more strongly in the wider one than in the narrower, that gain is left out, as is any smaller repulsion. Here an adsorbed metal atom with two or more O and nothing else is crowded as those O are, since by its footprint it would take the place of a layer of O. DFT's few cells of such oxides among O crowd them less than that, so their escape may be underestimated."}, "checks_against_measurements": ["This model missed our pass mark against published processes (70% of each outcome right, and temperatures within 50 K, better than guessing their median and 75% in order). So did an earlier version, whose cases guided its changes. It ran at its own doses, on flat faces, and is fitted to no case, but wasn't built blind to any. Growth counted, self-limited or not, at any temperature that the paper tried, unless one foreign solid stayed favoured. The figures are rev-vdW-DF2's. Its new cases are too few for a pass. Of 6 processes that grew the metal, it grew it in 3, but all of those are just old cases with one more dose. In 6 that grew an oxide or a nitride, it grew no metal, but nothing else either. For 7 precursors, its temperatures of decomposition were a mean 219 K from the published ones (42% of the absolute temperature; +162 K with its sign), or 120 K (23%; +40 K) if their carbon can become graphite, against 85 K for guessing their median. Many of the published ones are only upper bounds, and one is disputed. On the old cases, which are no test of the changes, it grew the metal in 19 of the 24 that did (RPBE in 4, and rev-vdW-DF2 in 2 if every adsorbate crowds every other), and wrongly in 3 of the 11 that didn't. It was off by 78 K (16%; +58 K) in 18 lowest reported temperatures of growth, against 47 K for guessing, and by 267 K (50%; +255 K) in 8 of decomposition, or 126 K (24%; +37 K) with graphite, against 86 K. Temperatures outside 50 to 650 °C count as those ends, and without graphite 9 of the 15 precursors didn't decompose below 650 °C. Most of the processes that grew the metal burn the ligands of Ru, Rh or Ir, and none confirms the model's growth from a chloride, or of a silicide or an aluminide.", "The model also missed our pass mark on published processes for Co, Cu, Ni, Pt, W and four nitrides, with no silicide or aluminide among them. They were listed beforehand, but the model was then changed after runs on closely related cycles, and a few weren't calculated. In rev-vdW-DF2 it grew the metal in 13 of 15 that did (7 if every adsorbate crowds every other, and 4 in RPBE), though two of those were only a Cu precursor's own decomposition. The count stayed at 13 until more of nitrogen's steps were added, which made it 14, but that came after these results had been seen, so the gain is no test. It grew the metal in just 2 of 12 more that had been set aside as poorer tests. It grew a conducting nitride in 2 of 10 that did, and only from 450 °C. Of 28 that gave an oxide, another nitride or nothing, it wrongly grew the conductor in 11 (4 with that crowding), and nothing in 14. With O₂ or O₃ as the only co-reactant, all 12 processes of Co, Cu, Ni and W really gave oxides, but it gave the metal in 7. It was off by a mean 122 K (23% of the absolute temperature; +89 K with its sign) in 11 lowest reported temperatures of growth, most of all on the nitrides, against 79 K for guessing their median. In 11 temperatures of decomposition, many only bounds and none on Cu or Ni, it was off by 264 K (51%; +264 K), or 135 K (26%; +84 K) with graphite, against 66 K. Those figures count as 650 °C the 2 that didn't grow below that, and the 7 that didn't decompose (1 with graphite).", "Against the tabulated enthalpies of 26 whole reactions of 12 precursors (halides, carbonyls and RuO₄), for each molecule of precursor, the mean absolute error was 1.57 eV (47% of the mean size) in rev-vdW-DF2, 1.59 (47%) in r²SCAN+rVV10, 1.94 (57%) in optB88-vdW and 1.76 (52%) in RPBE. Every one was too far uphill in every method, so the methods' spread doesn't show this error. VASP repeated three of them in all but RPBE, and was a further 0.05 to 0.36 eV uphill (2% to 13% of the error). In rev-vdW-DF2, 93 differences between them of over 0.3 eV (5.1 on average) were 15% off, and 95% had the right sign. So rev-vdW-DF2 missed our pass mark (0.5 eV and 15%). For 3 that burn two precursors' ligands, the mean absolute error was 5.53 eV (8.9% of the mean size) in rev-vdW-DF2, 4.46 (7.1%) in r²SCAN+rVV10, 5.67 (9.1%) in optB88-vdW and 4.88 (7.8%) in RPBE. So rev-vdW-DF2 missed our pass mark (the same).", "Against 15 barriers of small molecules on Ru, Rh, Ir and NiAl, derived from measurements (three are those of functionals that match molecular beams, one of them RPBE), the mean absolute error was 0.41 eV (46% of the mean size) in rev-vdW-DF2, 0.50 (55%) in r²SCAN+rVV10, 0.35 (39%) in optB88-vdW and 0.16 (18%) in RPBE. On average rev-vdW-DF2 put the 7 from the gas 0.56 eV (77%) too low, the 5 splittings on the surface 0.29 eV (31%) too low and the 3 recombinations 0.28 eV (22%) too high. In rev-vdW-DF2, 29 differences between them of over 0.2 eV (0.87 on average) were 58% off, and 86% had the right sign. So rev-vdW-DF2 missed our pass mark (0.2 eV and 25%, with differences under 50% off and 85% right in sign). RPBE met it. Trends between faces are barely tested. No measured case had a halogen, a precursor or a large ligand, or was on Mo or a silicide.", "Against 9 binding energies of H, O and small molecules on Ru, Rh and Ir, derived from measurements, the mean absolute error was 0.33 eV (29% of the mean size) in rev-vdW-DF2, 0.49 (43%) in r²SCAN+rVV10, 0.33 (29%) in optB88-vdW and 0.29 (25%) in RPBE. In rev-vdW-DF2, all of them were too strong. RPBE's error is mostly that of NH₃ and two alkanes, which it binds too weakly or not at all. In rev-vdW-DF2, 7 differences between them of over 0.2 eV (0.61 on average) were 25% off, and 100% had the right sign. So rev-vdW-DF2 missed our pass mark (0.2 eV and 25%, with differences under 50% off and 85% right in sign). Trends between faces are barely tested. No measured case had a halogen, a precursor or a large ligand, or was on Mo or a compound."], "this_network": {"fragments": 93, "steps": {"with a saddle": 175, "with an estimated top": 7, "dropped, since a fragment of theirs falls apart by itself": 1}, "layers": 13}, "how_steps_are_given": "Each functional's list is the reaction energy and the barrier (electronic, in eV), and log10 of the rate constant per second at 200, 300 and 400 °C. All are for the bare face, and count from reactants that lie apart, so crowding changes them. A rate is the constant times each reactant's coverage, and a landing's is for one site at its dose's pressure. The bonds and the prefactor are rev-vdW-DF2's, and the prefactor goes with the electronic barrier at 300 °C. The lists of fastest steps rank only scissions, chosen transfers and desorption, and not additions or most other reverse steps, which may be faster.", "cycle": {"simulation": "rev-vdW-DF2's at 350 °C", "outcome": "self-limited growth", "its last cycle's balance for each Mo atom, to two figures, without traces but with side reactions, which an endless supply of gas can make huge": "Mo(CH2CHCH2)Cp(CO)2(g) + 2.8 H2(g) + 9.7 O2(g) → Mo(s) + 0.42 CH3CHCH2(g) + 0.049 CH2CCH2(g) + 6.2 CO2(g) + 2.3 CO(g) + 6.5 H2O(g)", "route": "One closed route along that cycle's net flows, for one unit of Mo. Others run beside it, so its net reaction needn't be the balance. On balance this route takes up no H2.", "net": {"reaction": "Mo(CH2CHCH2)Cp(CO)2(g) + 21/2 O2(g) → Mo(s) + 8 CO2(g) + 2 CO(g) + 5 H2O(g)", "electronic energy, and free energy at 200, 300 and 400 °C with each gas at 1 bar, in eV": {"rev-vdW-DF2": [-42.06, -44.06, -44.52, -44.97], "r²SCAN+rVV10": [-41.53, -43.54, -43.99, -44.45], "optB88-vdW": [-42.07, -44.07, -44.52, -44.98], "RPBE": [-41.71, -43.71, -44.16, -44.62]}, "agreement": "The functionals agree on the sign at 300 °C, where they differ by up to 0.53 eV, or 1% of its mean size.", "by_other_methods": {"about": "Enthalpy at 298 K, partly from measurement. The gases and the solid's free atoms are in each method, in Gaussians, with rev-vdW-DF2's vibrations. The atoms condense by their elements' measured enthalpies of sublimation (CRC Handbook, 2000), and a compound forms from its elements in rev-vdW-DF2. It has no spin–orbit coupling, whose lowering of a heavy atom would put deposition further downhill. No rate or simulation uses it. Against the tabulated enthalpies of 12 reductions of gaseous halides and oxides by H₂, the mean absolute error was 0.46 eV (20% of the mean size) in ωB97M-V, 0.55 (23%) in ωB97M(2) and 0.35 (15%) in CCSD(T). So ωB97M-V missed our pass mark (0.5 eV and 15%). On the 26 reactions by which the slabs' methods were checked, the mean absolute error was 0.72 eV (21% of the mean size) in ωB97M-V, 0.85 (25%) in ωB97M(2) and 0.32 (9.4%) in CCSD(T). On the 3 that burn ligands, the mean absolute error was 1.68 eV (2.7% of the mean size) in ωB97M-V, 1.68 (2.7%) in ωB97M(2) and 0.32 (2.1%) in CCSD(T) (on the 1 that gave a value). No scored case had Rh or Ir.", "enthalpy_at_25_°C_eV": {"CCSD(T)": -45.84, "ωB97M-V": -45.38, "ωB97M(2)": -44.85}}}, "doses": [{"dose": "Mo(CH2CHCH2)Cp(CO)2", "sum": "Mo(CH2CHCH2)Cp(CO)2(g) → Mo(s) + 2 CO(g) + 5 H2(g) + 4 C2*", "steps": [{"step": "Mo(CH2CHCH2)Cp(CO)2(g) → Mo(CH2CHCH2)Cp(CO)2*", "rev-vdW-DF2": [-4.98, 0.0, 3.7, 3.7, 3.6], "r²SCAN+rVV10": [-5.6, 0.0, 3.7, 3.7, 3.6], "optB88-vdW": [-4.72, 0.0, 3.7, 3.7, 3.6], "RPBE": [-2.25, 0.0, 3.7, 3.7, 3.6]}, {"step": "Mo(CH2CHCH2)Cp(CO)2* → Mo(CH2CHCH2)Cp(CO)* + CO*", "rev-vdW-DF2": [-0.41, 0.57, 7.1, 8.0, 8.7], "r²SCAN+rVV10": [-0.44, 0.56, 7.3, 8.2, 8.8], "optB88-vdW": [-0.29, 0.65, 6.3, 7.4, 8.1], "RPBE": [-0.18, 0.86, 4.0, 5.5, 6.5], "bonds_at_the_saddle": "Mo–C 3.14 Å", "log10_prefactor": 13.1}, {"step": "Mo(CH2CHCH2)Cp(CO)* → Mo(CH2CHCH2)(Cp)* + CO*", "rev-vdW-DF2": [-0.31, 0.02, 12.7, 12.7, 12.8], "r²SCAN+rVV10": [-0.31, 0.01, 12.8, 12.8, 12.8], "optB88-vdW": [-0.29, 0.01, 12.8, 12.8, 12.8], "RPBE": [-0.53, 0.0, 12.9, 12.9, 12.9], "bonds_at_the_saddle": "Mo–C 2.41 Å", "log10_prefactor": 12.9}, {"step": "Mo(CH2CHCH2)(Cp)* → Mo(Cp)* + CH2CHCH2*", "rev-vdW-DF2": [-0.43, 0.4, 9.5, 10.1, 10.6], "r²SCAN+rVV10": [-0.45, 0.39, 9.6, 10.2, 10.7], "optB88-vdW": [-0.54, 0.43, 9.2, 9.9, 10.4], "RPBE": [-0.85, 0.59, 7.5, 8.5, 9.2], "bonds_at_the_saddle": "Mo–C 2.95 Å", "log10_prefactor": 13.7}, {"step": "Mo(Cp)* → Mo(cyclo[CCHCHCHCH])* + H*", "rev-vdW-DF2": [0.25, 1.21, 1.3, 3.3, 4.7], "r²SCAN+rVV10": [0.19, 1.29, 0.4, 2.6, 4.1], "optB88-vdW": [0.32, 1.26, 0.8, 2.8, 4.3], "RPBE": [0.67, 1.32, 0.1, 2.3, 3.9], "bonds_at_the_saddle": "C–H 1.67 Å", "log10_prefactor": 14.0}, {"step": "Mo(cyclo[CCHCHCHCH])* → Mo* + cyclo[CCHCHCHCH]*", "rev-vdW-DF2": [0.21, 0.76, 4.9, 6.3, 7.2], "r²SCAN+rVV10": [0.27, 0.83, 4.1, 5.6, 6.7], "optB88-vdW": [0.18, 0.75, 5.0, 6.3, 7.3], "RPBE": [0.13, 0.78, 4.6, 6.0, 7.0], "bonds_at_the_saddle": "Mo–C 2.76 Å", "log10_prefactor": 12.9}, {"step": "cyclo[CCHCHCHCH]* → cyclo[CCCHCHCH]* + H*", "rev-vdW-DF2": [-0.74, 0.36, 10.8, 11.1, 11.4], "r²SCAN+rVV10": [-0.84, 0.35, 10.9, 11.2, 11.5], "optB88-vdW": [-0.61, 0.53, 8.9, 9.6, 10.1], "RPBE": [-0.52, 0.62, 8.0, 8.9, 9.5], "bonds_at_the_saddle": "C–H 1.45 Å", "log10_prefactor": 14.3}, {"step": "cyclo[CCCHCHCH]* → CHCHCHCC*", "rev-vdW-DF2": [-0.28, 0.9, 4.4, 6.0, 7.1], "r²SCAN+rVV10": [-0.32, 0.9, 4.4, 6.0, 7.1], "optB88-vdW": [-0.26, 0.94, 3.9, 5.6, 6.8], "RPBE": [-0.19, 0.99, 3.4, 5.2, 6.4], "bonds_at_the_saddle": "C–C 1.89 Å", "log10_prefactor": 13.9}, {"step": "CHCHCHCC* → CCHCHCC* + H*", "rev-vdW-DF2": [-0.03, 0.69, 7.7, 8.7, 9.4], "r²SCAN+rVV10": [-0.03, 0.73, 7.2, 8.3, 9.1], "optB88-vdW": [0.03, 0.77, 6.8, 8.0, 8.8], "RPBE": [0.04, 0.73, 7.3, 8.3, 9.1], "bonds_at_the_saddle": "C–H 1.63 Å", "log10_prefactor": 14.8}, {"step": "CCHCHCC* → CHCHCC* + C*", "rev-vdW-DF2": [0.14, 1.24, 0.5, 2.7, 4.3], "r²SCAN+rVV10": [0.02, 1.22, 0.7, 2.9, 4.4], "optB88-vdW": [0.16, 1.3, -0.1, 2.3, 3.9], "RPBE": [0.11, 1.26, 0.3, 2.6, 4.2], "bonds_at_the_saddle": "C–C 1.80 Å", "log10_prefactor": 13.7}, {"step": "CH2CHCH2* → CH2CCH2* + H*", "rev-vdW-DF2": [-0.09, 0.75, 6.2, 7.4, 8.2], "r²SCAN+rVV10": [-0.12, 0.8, 5.6, 6.9, 7.8], "optB88-vdW": [-0.06, 0.81, 5.6, 6.8, 7.7], "RPBE": [-0.01, 0.82, 5.5, 6.7, 7.6], "bonds_at_the_saddle": "C–H 1.71 Å", "log10_prefactor": 14.0}, {"step": "CHCHCC* → C2H2* + C2*", "rev-vdW-DF2": [-0.66, 0.55, 7.6, 8.5, 9.2], "r²SCAN+rVV10": [-0.75, 0.56, 7.5, 8.5, 9.2], "optB88-vdW": [-0.54, 0.57, 7.4, 8.4, 9.1], "RPBE": [-0.45, 0.58, 7.3, 8.3, 9.0], "bonds_at_the_saddle": "C–C 1.86 Å", "log10_prefactor": 13.4}, {"step": "CH2CCH2* → CH2CCH* + H*", "rev-vdW-DF2": [-0.79, 0.25, 11.6, 11.8, 11.9], "r²SCAN+rVV10": [-0.9, 0.22, 11.8, 12.0, 12.1], "optB88-vdW": [-0.63, 0.44, 9.5, 10.0, 10.4], "RPBE": [-0.56, 0.51, 8.8, 9.5, 10.0], "bonds_at_the_saddle": "C–H 1.46 Å", "log10_prefactor": 13.9}, {"step": "CH2CCH* → CH2CC* + H*", "rev-vdW-DF2": [-0.34, 0.53, 8.7, 9.5, 10.1], "r²SCAN+rVV10": [-0.4, 0.53, 8.6, 9.4, 10.1], "optB88-vdW": [-0.36, 0.55, 8.4, 9.3, 9.9], "RPBE": [-0.38, 0.53, 8.6, 9.5, 10.1], "bonds_at_the_saddle": "C–H 1.53 Å", "log10_prefactor": 14.1}, {"step": "CH2CC* → CHCC* + H*", "rev-vdW-DF2": [-0.01, 0.7, 6.9, 8.0, 8.8], "r²SCAN+rVV10": [-0.11, 0.71, 6.9, 8.0, 8.8], "optB88-vdW": [0.02, 0.78, 6.1, 7.4, 8.2], "RPBE": [0.06, 0.79, 5.9, 7.2, 8.1], "bonds_at_the_saddle": "C–H 1.50 Å", "log10_prefactor": 14.2}, {"step": "C2H2* → CHC* + H*", "rev-vdW-DF2": [-0.32, 0.51, 8.8, 9.6, 10.2], "r²SCAN+rVV10": [-0.39, 0.51, 8.8, 9.6, 10.1], "optB88-vdW": [-0.33, 0.54, 8.4, 9.3, 9.9], "RPBE": [-0.34, 0.52, 8.7, 9.5, 10.1], "bonds_at_the_saddle": "C–H 1.56 Å", "log10_prefactor": 14.1}, {"step": "CHC* → C2* + H*", "rev-vdW-DF2": [-0.3, 0.45, 9.4, 10.1, 10.6], "r²SCAN+rVV10": [-0.37, 0.44, 9.4, 10.1, 10.6], "optB88-vdW": [-0.32, 0.48, 9.1, 9.8, 10.3], "RPBE": [-0.32, 0.45, 9.3, 10.0, 10.5], "bonds_at_the_saddle": "C–H 1.50 Å", "log10_prefactor": 14.0}, {"step": "Mo* → Mo(s)", "reaction_energy_eV": {"rev-vdW-DF2": -0.21, "r²SCAN+rVV10": -0.24, "optB88-vdW": -0.19, "RPBE": -0.17}}, {"step": "CO* + C* → CCO*", "rev-vdW-DF2": [-0.58, 0.14, 10.9, 11.2, 11.4], "r²SCAN+rVV10": [-0.63, 0.12, 11.2, 11.4, 11.6], "optB88-vdW": [-0.54, 0.15, 10.9, 11.2, 11.4], "RPBE": [-0.52, 0.14, 11.0, 11.3, 11.5], "bonds_at_the_saddle": "C–C 2.15 Å", "log10_prefactor": 12.5}, {"step": "CCO* → C2* + O*", "rev-vdW-DF2": [-1.1, 0.66, 6.5, 7.6, 8.5], "r²SCAN+rVV10": [-1.18, 0.64, 6.6, 7.8, 8.6], "optB88-vdW": [-1.12, 0.63, 6.7, 7.9, 8.7], "RPBE": [-0.87, 0.75, 5.5, 6.8, 7.8], "bonds_at_the_saddle": "C–O 1.70 Å", "log10_prefactor": 13.4}, {"step": "CHCC* + O* → CCCHO*", "rev-vdW-DF2": [0.88, 1.36, -2.0, 0.5, 2.3], "r²SCAN+rVV10": [0.93, 1.48, -3.3, -0.6, 1.3], "optB88-vdW": [0.91, 1.34, -1.9, 0.6, 2.4], "RPBE": [0.79, 1.26, -1.0, 1.4, 3.0], "bonds_at_the_saddle": "C–O 1.96 Å", "log10_prefactor": 12.4}, {"step": "CCCHO* → HCO* + C2*", "rev-vdW-DF2": [0.1, 0.36, 9.6, 10.2, 10.6], "r²SCAN+rVV10": [0.09, 0.35, 9.6, 10.3, 10.7], "optB88-vdW": [0.09, 0.36, 9.6, 10.2, 10.6], "RPBE": [-0.03, 0.34, 9.8, 10.4, 10.8], "bonds_at_the_saddle": "C–C 2.02 Å", "log10_prefactor": 13.4}, {"step": "HCO* → CO* + H*", "rev-vdW-DF2": [-0.59, 0.1, 12.9, 12.9, 13.0], "r²SCAN+rVV10": [-0.62, 0.1, 12.9, 12.9, 13.0], "optB88-vdW": [-0.56, 0.15, 12.4, 12.5, 12.6], "RPBE": [-0.56, 0.12, 12.7, 12.8, 12.8], "bonds_at_the_saddle": "C–H 1.41 Å", "log10_prefactor": 13.8}, {"step": "CO* → CO(g)", "times": "2", "rev-vdW-DF2": [2.03, 2.03, -5.0, -1.3, 1.3], "r²SCAN+rVV10": [2.18, 2.18, -6.6, -2.6, 0.1], "optB88-vdW": [1.92, 1.92, -3.8, -0.3, 2.1], "RPBE": [1.42, 1.42, 1.5, 4.0, 5.8], "log10_prefactor": 16.6}, {"step": "2 H* → H2*", "times": "5", "rev-vdW-DF2": [0.9, 1.0, 2.9, 4.7, 6.0], "r²SCAN+rVV10": [1.05, 1.12, 1.6, 3.7, 5.1], "optB88-vdW": [0.91, 1.03, 2.6, 4.5, 5.8], "RPBE": [0.9, 1.0, 2.9, 4.7, 6.0], "bonds_at_the_saddle": "H–H 1.21 Å", "log10_prefactor": 13.5}, {"step": "H2* → H2(g)", "times": "5", "rev-vdW-DF2": [0.22, 0.22, 12.4, 12.7, 12.9], "r²SCAN+rVV10": [0.3, 0.3, 11.6, 12.0, 12.3], "optB88-vdW": [0.19, 0.19, 12.8, 13.0, 13.1], "RPBE": [0.03, 0.03, 13.0, 13.1, 13.1], "log10_prefactor": 14.7}]}, {"dose": "O2", "sum": "21/2 O2(g) + 4 C2* → 8 CO2(g) + 5 O*", "steps": [{"step": "O2(g) → 2 O*", "times": "21/2", "note": "No minimum was found for O2*, whose pieces stand for it.", "rev-vdW-DF2": [-7.51, 0.0, 5.2, 5.1, 5.1], "r²SCAN+rVV10": [-7.72, 0.0, 5.2, 5.1, 5.1], "optB88-vdW": [-7.55, 0.0, 5.2, 5.1, 5.1], "RPBE": [-6.36, 0.0, 5.2, 5.1, 5.1]}, {"step": "C2* + O* → CCO*", "times": "4", "rev-vdW-DF2": [1.1, 1.76, -5.7, -2.5, -0.2], "r²SCAN+rVV10": [1.18, 1.82, -6.4, -3.0, -0.7], "optB88-vdW": [1.12, 1.76, -5.7, -2.5, -0.2], "RPBE": [0.87, 1.62, -4.3, -1.2, 0.9], "bonds_at_the_saddle": "C–O 1.70 Å", "log10_prefactor": 13.0}, {"step": "CCO* → CO* + C*", "times": "4", "rev-vdW-DF2": [0.58, 0.72, 5.8, 7.1, 8.0], "r²SCAN+rVV10": [0.63, 0.75, 5.5, 6.9, 7.8], "optB88-vdW": [0.54, 0.69, 6.2, 7.4, 8.3], "RPBE": [0.52, 0.65, 6.6, 7.7, 8.6], "bonds_at_the_saddle": "C–C 2.15 Å", "log10_prefactor": 13.5}, {"step": "C* + O* → CO*", "times": "4", "rev-vdW-DF2": [0.9, 1.55, -2.9, -0.1, 1.9], "r²SCAN+rVV10": [0.99, 1.65, -4.0, -1.0, 1.2], "optB88-vdW": [0.9, 1.55, -3.0, -0.1, 1.9], "RPBE": [0.62, 1.44, -1.8, 0.8, 2.7], "bonds_at_the_saddle": "C–O 1.76 Å", "log10_prefactor": 13.5}, {"step": "CO* + O* → CO2*", "times": "8", "rev-vdW-DF2": [0.59, 1.16, 0.4, 2.6, 4.1], "r²SCAN+rVV10": [0.58, 1.12, 0.9, 2.9, 4.4], "optB88-vdW": [0.52, 1.18, 0.2, 2.4, 4.0], "RPBE": [0.25, 1.17, 0.3, 2.5, 4.0], "bonds_at_the_saddle": "O–C 1.57 Å", "log10_prefactor": 12.8}, {"step": "CO2* → CO2(g)", "times": "8", "rev-vdW-DF2": [2.0, 2.0, -4.9, -1.3, 1.3], "r²SCAN+rVV10": [2.23, 2.23, -7.4, -3.3, -0.4], "optB88-vdW": [2.03, 2.03, -5.2, -1.5, 1.1], "RPBE": [1.29, 1.29, 2.6, 5.0, 6.6], "log10_prefactor": 16.4}]}, {"dose": "H2", "sum": "5 H2(g) + 5 O* → 5 H2O(g)", "steps": [{"step": "H2(g) → H2*", "times": "5", "rev-vdW-DF2": [-0.22, 0.0, 5.8, 5.7, 5.7], "r²SCAN+rVV10": [-0.3, 0.0, 5.8, 5.7, 5.7], "optB88-vdW": [-0.19, 0.0, 5.8, 5.7, 5.6], "RPBE": [-0.03, 0.0, 4.2, 4.3, 4.4]}, {"step": "H2* → 2 H*", "times": "5", "rev-vdW-DF2": [-0.9, 0.1, 12.6, 12.6, 12.7], "r²SCAN+rVV10": [-1.05, 0.07, 12.9, 12.9, 12.9], "optB88-vdW": [-0.91, 0.12, 12.4, 12.5, 12.5], "RPBE": [-0.9, 0.1, 12.6, 12.6, 12.7], "bonds_at_the_saddle": "H–H 1.21 Å", "log10_prefactor": 13.5}, {"step": "H* + O* → OH*", "times": "10", "rev-vdW-DF2": [0.62, 1.49, -1.9, 0.8, 2.7], "r²SCAN+rVV10": [0.64, 1.62, -3.3, -0.3, 1.7], "optB88-vdW": [0.6, 1.54, -2.4, 0.4, 2.3], "RPBE": [0.4, 1.41, -1.1, 1.5, 3.3], "bonds_at_the_saddle": "O–H 1.35 Å", "log10_prefactor": 13.9}, {"step": "2 OH* → H2O* + O*", "times": "5", "rev-vdW-DF2": [0.44, 0.44, 8.8, 9.7, 10.4], "r²SCAN+rVV10": [0.56, 0.56, 7.6, 8.7, 9.5], "optB88-vdW": [0.51, 0.51, 8.1, 9.1, 9.9], "RPBE": [0.54, 0.54, 7.8, 8.9, 9.7], "bonds_at_the_saddle": "O–H 1.13 Å, H–O 1.32 Å", "log10_prefactor": 13.6}, {"step": "H2O* → H2O(g)", "times": "5", "rev-vdW-DF2": [0.77, 0.77, 7.4, 8.6, 9.5], "r²SCAN+rVV10": [0.89, 0.89, 6.1, 7.6, 8.6], "optB88-vdW": [0.77, 0.77, 7.4, 8.7, 9.5], "RPBE": [0.41, 0.41, 11.2, 11.8, 12.2], "log10_prefactor": 15.4}]}]}, "competing_reactions": {"fastest_steps_of_each_reactant_and_ligand": {"Mo(CH2CHCH2)Cp(CO)2*": [{"step": "Mo(CH2CHCH2)Cp(CO)2* → Mo(CH2CHCH2)Cp(CO)* + CO*", "values": "as above"}, {"step": "Mo(CH2CHCH2)Cp(CO)2* → Mo(cyclo[CCHCHCHCH])(CH2CHCH2)(CO)2* + H*", "rev-vdW-DF2": [0.0, 0.69, 6.6, 7.6, 8.3], "r²SCAN+rVV10": [-0.04, 0.74, 6.1, 7.2, 7.9], "optB88-vdW": [-0.01, 0.78, 5.7, 6.8, 7.6], "RPBE": [-0.02, 0.9, 4.4, 5.8, 6.7], "bonds_at_the_saddle": "C–H 1.53 Å", "log10_prefactor": 13.6}, {"step": "Mo(CH2CHCH2)Cp(CO)2* + O* → Mo(cyclo[CCHCHCHCH])(CH2CHCH2)(CO)2* + OH*", "rev-vdW-DF2": [0.62, 0.82, 4.9, 6.2, 7.0], "r²SCAN+rVV10": [0.6, 0.85, 4.6, 5.9, 6.8], "optB88-vdW": [0.59, 0.88, 4.3, 5.7, 6.6], "RPBE": [0.37, 0.87, 4.3, 5.7, 6.6], "bonds_at_the_saddle": "C–H 1.40 Å, H–O 1.25 Å", "log10_prefactor": 13.4}, {"step": "Mo(CH2CHCH2)Cp(CO)2* → Mo(CH2CHCH2)Cp(CO)2(g)", "rev-vdW-DF2": [4.98, 4.98, -34.2, -24.8, -18.2], "r²SCAN+rVV10": [5.6, 5.6, -40.8, -30.3, -22.9], "optB88-vdW": [4.72, 4.72, -31.5, -22.6, -16.3], "RPBE": [2.25, 2.25, -5.2, -0.8, 2.2], "log10_prefactor": 19.0}], "H2*": [{"step": "H2* → H2(g)", "values": "as above"}, {"step": "H2* → 2 H*", "values": "as above"}], "CH2CHCH2*": [{"step": "CH2CHCH2* → CH2CCH2* + H*", "values": "as above"}, {"step": "CH2CHCH2* + O* → CH2CCH2* + OH*", "rev-vdW-DF2": [0.53, 1.22, 1.3, 3.3, 4.7], "r²SCAN+rVV10": [0.52, 1.25, 0.9, 3.0, 4.5], "optB88-vdW": [0.54, 1.29, 0.5, 2.7, 4.2], "RPBE": [0.38, 1.22, 1.3, 3.3, 4.8], "bonds_at_the_saddle": "C–H 1.46 Å, H–O 1.25 Å", "log10_prefactor": 14.0}], "(Cp)*": [{"step": "(Cp)* → cyclo[CCHCHCHCH]* + H*", "rev-vdW-DF2": [-0.03, 0.94, 4.0, 5.5, 6.6], "r²SCAN+rVV10": [-0.14, 0.99, 3.5, 5.1, 6.2], "optB88-vdW": [0.03, 1.03, 3.1, 4.8, 5.9], "RPBE": [0.1, 1.05, 2.9, 4.6, 5.8], "bonds_at_the_saddle": "C–H 1.58 Å", "log10_prefactor": 13.8}, {"step": "(Cp)* + O* → cyclo[CCHCHCHCH]* + OH*", "rev-vdW-DF2": [0.58, 1.31, 0.0, 2.2, 3.8], "r²SCAN+rVV10": [0.5, 1.4, -0.9, 1.4, 3.1], "optB88-vdW": [0.63, 1.34, -0.4, 1.9, 3.5], "RPBE": [0.5, 1.12, 2.0, 3.9, 5.2], "bonds_at_the_saddle": "C–H 1.41 Å, H–O 1.23 Å", "log10_prefactor": 13.7}], "CO*": [{"step": "CO* → C* + O*", "rev-vdW-DF2": [-0.9, 0.64, 6.4, 7.5, 8.3], "r²SCAN+rVV10": [-0.99, 0.66, 6.3, 7.4, 8.2], "optB88-vdW": [-0.9, 0.64, 6.4, 7.5, 8.3], "RPBE": [-0.62, 0.81, 4.6, 6.0, 7.0], "bonds_at_the_saddle": "C–O 1.76 Å", "log10_prefactor": 13.2}, {"step": "CO* → CO(g)", "values": "as above"}]}, "the_precursor_alone": {"about": "One dose and purge of the precursor on the clean face at 400 °C, in rev-vdW-DF2's simulation.", "gases_given_off_less_taken_up_per_nm2": {"H2(g)": 6.5, "CO(g)": 2.2, "Mo(CH2CHCH2)Cp(CO)2(g)": -1.4, "CH3CHCH2(g)": 0.078, "CH2CCH2(g)": 0.071}, "left_on_each_nm2": {"C2*": 5.6, "Mo*": 0.97, "O*": 0.55}, "one_of_its_routes": "Mo(CH2CHCH2)Cp(CO)2(g) → Mo(s) + 2 CO(g) + 5 H2(g) + 4 C2*", "steps": [{"step": "Mo(CH2CHCH2)Cp(CO)2(g) → Mo(CH2CHCH2)Cp(CO)2*", "values": "as above"}, {"step": "Mo(CH2CHCH2)Cp(CO)2* → Mo(CH2CHCH2)Cp(CO)* + CO*", "values": "as above"}, {"step": "Mo(CH2CHCH2)Cp(CO)* → Mo(CH2CHCH2)(Cp)* + CO*", "values": "as above"}, {"step": "Mo(CH2CHCH2)(Cp)* → Mo(Cp)* + CH2CHCH2*", "values": "as above"}, {"step": "Mo(Cp)* → Mo(cyclo[CCHCHCHCH])* + H*", "values": "as above"}, {"step": "Mo(cyclo[CCHCHCHCH])* → Mo* + cyclo[CCHCHCHCH]*", "values": "as above"}, {"step": "cyclo[CCHCHCHCH]* → cyclo[CCCHCHCH]* + H*", "values": "as above"}, {"step": "cyclo[CCCHCHCH]* → CHCHCHCC*", "values": "as above"}, {"step": "CHCHCHCC* → CCHCHCC* + H*", "values": "as above"}, {"step": "CCHCHCC* → CHCC* + CHC*", "rev-vdW-DF2": [-0.33, 1.19, 2.0, 4.1, 5.5], "r²SCAN+rVV10": [-0.54, 1.13, 2.6, 4.6, 6.0], "optB88-vdW": [-0.25, 1.29, 0.9, 3.1, 4.7], "RPBE": [-0.26, 1.32, 0.6, 2.9, 4.5], "bonds_at_the_saddle": "C–C 1.85 Å", "log10_prefactor": 14.5}, {"step": "CH2CHCH2* → CH2CCH2* + H*", "values": "as above"}, {"step": "CH2CCH2* → CH2CCH* + H*", "values": "as above"}, {"step": "CH2CCH* → CH2CC* + H*", "values": "as above"}, {"step": "CH2CC* → CHCC* + H*", "values": "as above"}, {"step": "CHCC* → CCC* + H*", "times": "2", "rev-vdW-DF2": [0.58, 1.24, 0.6, 2.7, 4.2], "r²SCAN+rVV10": [0.55, 1.25, 0.6, 2.7, 4.2], "optB88-vdW": [0.56, 1.3, -0.1, 2.2, 3.7], "RPBE": [0.61, 1.38, -0.8, 1.5, 3.2], "bonds_at_the_saddle": "C–H 1.56 Å", "log10_prefactor": 13.6}, {"step": "CCC* → C2* + C*", "times": "2", "rev-vdW-DF2": [-1.1, 0.71, 5.5, 6.8, 7.7], "r²SCAN+rVV10": [-1.14, 0.76, 5.0, 6.4, 7.4], "optB88-vdW": [-1.02, 0.68, 5.9, 7.1, 8.0], "RPBE": [-1.04, 0.64, 6.3, 7.4, 8.2], "bonds_at_the_saddle": "C–C 1.97 Å", "log10_prefactor": 13.1}, {"step": "CHC* → C2* + H*", "values": "as above"}, {"step": "CO* → CO(g)", "times": "2", "values": "as above"}, {"step": "2 C* → C2*", "rev-vdW-DF2": [-0.78, 1.27, -0.8, 1.6, 3.3], "r²SCAN+rVV10": [-0.82, 1.28, -0.8, 1.6, 3.2], "optB88-vdW": [-0.76, 1.18, 0.2, 2.4, 4.0], "RPBE": [-0.76, 1.16, 0.5, 2.6, 4.2], "bonds_at_the_saddle": "C–C 3.21 Å", "log10_prefactor": 12.8}, {"step": "2 H* → H2*", "times": "5", "values": "as above"}, {"step": "H2* → H2(g)", "times": "5", "values": "as above"}, {"step": "Mo* → Mo(s)", "values": "as above"}]}, "by_thermodynamics": {"about": "Each reactant's most favourable overall reaction by itself or with the film, whatever its rate, among the calculated solids and this network's gases, by rev-vdW-DF2's free energy at 300 °C.", "Mo(CH2CHCH2)Cp(CO)2": {"reaction": "20 Mo(s) + Mo(CH2CHCH2)Cp(CO)2(g) → 10 Mo2C(s) + MoO2(s) + 5 H2(g)", "electronic energy, and free energy at 200, 300 and 400 °C with each gas at 1 bar, in eV": {"rev-vdW-DF2": [-9.21, -12.23, -12.58, -12.96], "r²SCAN+rVV10": [-8.45, -11.48, -11.83, -12.21], "optB88-vdW": [-8.87, -11.89, -12.24, -12.62], "RPBE": [-5.31, -8.34, -8.69, -9.06]}, "agreement": "The functionals agree on the sign at 300 °C, where they differ by up to 3.89 eV, or 34% of its mean size."}, "O2": {"reaction": "Mo(s) + O2(g) → MoO2(s)", "electronic energy, and free energy at 200, 300 and 400 °C with each gas at 1 bar, in eV": {"rev-vdW-DF2": [-6.27, -5.32, -5.13, -4.94], "r²SCAN+rVV10": [-6.48, -5.53, -5.34, -5.15], "optB88-vdW": [-6.56, -5.61, -5.42, -5.23], "RPBE": [-5.19, -4.23, -4.04, -3.86]}, "agreement": "The functionals agree on the sign at 300 °C, where they differ by up to 1.38 eV, or 28% of its mean size."}, "H2": "none"}, "decomposition_in_the_gas": {"method": "Single points in Gaussian bases in our DFT code, on PBE0-D3(BJ) structures, for the single steps that a search with the learned potential OrbMol-v2 found likeliest. Saddles have transition-state theory's rates, and bonds that break without one a ceiling, from rejoining at every collision. The rates are for 10 Pa of the vapour in 100 Pa of N2, and are forward ones alone, so less is lost where the products rejoin. Surfaces, chains and routes of several steps aren't counted, and can be far faster. Against 5 measured rates of silanes' and aluminium alkyls' eliminations at high pressure, the rates were off by a mean factor of 18.1 in ωB97M-V, 19.8 in PBE0-D3(BJ) and 86.0 in r²SCAN-D4. As free-energy barriers, in ωB97M-V, 8 differences between them of over 0.2 eV (0.68 on average) were 29% off, and 100% had the right sign. So ωB97M-V missed our pass mark (tenfold, with differences under 50% off and 85% right in sign). No transition metal's rate was checked, nor the slowing at low pressure. These rates aren't in the simulation.", "Mo(CH2CHCH2)Cp(CO)2": {"fastest_at_400_°C": "Mo(CH2CHCH2)Cp(CO)2 → Mo(CH2CHCH2)Cp(CO) + CO", "log10 of a ceiling on the calculated channels' forward rate per second at 200, 300 and 400 °C": {"ωB97M-V": [-2.1, 1.5, 4.0], "PBE0-D3(BJ)": [-6.0, -1.7, 1.3], "r²SCAN-D4": [-6.8, -2.4, 0.7], "ωB97M(2)": [-4.1, -0.2, 2.6], "CCSD(T)": [-3.4, 0.4, 3.1]}}, "O2": {"fastest_at_400_°C": "O2 → 2 O", "log10 of a ceiling on the calculated channels' forward rate per second at 200, 300 and 400 °C": {"ωB97M-V": [-48.3, -38.7, -32.0], "PBE0-D3(BJ)": [-49.1, -39.4, -32.5], "r²SCAN-D4": [-51.4, -41.2, -34.1], "ωB97M(2)": [-47.9, -38.4, -31.7], "CCSD(T)": [-45.8, -36.6, -30.2]}}, "H2": {"fastest_at_400_°C": "H2 → 2 H", "log10 of a ceiling on the calculated channels' forward rate per second at 200, 300 and 400 °C": {"ωB97M-V": [-39.8, -31.6, -25.8], "PBE0-D3(BJ)": [-38.0, -30.1, -24.5], "r²SCAN-D4": [-39.4, -31.3, -25.6], "ωB97M(2)": [-39.8, -31.6, -25.8], "CCSD(T)": [-40.2, -31.9, -26.1]}}}}, "simulated_growth": {"about": "Simulated every 25 °C. Growth is the metal's atoms a nm² in the last cycle, and counts from 0.15. It's unlimited, as in chemical vapour deposition, if it's over 30 or if a dose of the precursor by itself still deposits over a quarter as much after 200 to 1,900 s of it, on the shared steps, which lack any traps or routes that this cycle's add. That deposit may then still be changing, by tenfold or more. What one reactant deposits otherwise is named at about that share, and etching is a net loss of the metal. Such rates assume an endless supply of gas. Self-limited growth needn't be saturated, since the cycle may clear the residues that stop a reactant by itself. A window is where growth is self-limited, the metal's share of the deposit is within 9 at.% of the film's, the precursor doesn't go on depositing with its residues, and no foreign solid is named. One is named only if it's favoured at the end of every dose (in unlimited growth, of the precursor's), among the elements and the incomplete set of compounds, nearly all binary, that were calculated. The face also has to hold over one atom a nm² of each of its foreign elements, even if only in whole ligands, so a solid may be favoured within a window too. Of several, the one that gains most for each of its atoms is named, though another may be more stable. Where the cycles swing, and no solid passes that test in all of them, one that passes it in over half of them is named. All four functionals put every checked deposition from a halide, a carbonyl or RuO4 too far uphill, by about half of its enthalpy's mean size, so a lack of growth, or etching, may be false even where they agree.", "doubt": "As the precursor lands, a ligand already lets go of much of its hold on the metal, so its binding includes that, and its first barriers aren't those of the whole molecule. Whether a search finds such a form is partly chance, and can make similar precursors' binding differ by over 2 eV. The precursor's carbon has no sink in the model's main runs, so any that stays shuts the face, and limits the growth by assumption. A lack of deposition by the precursor alone, or a window's upper end, is therefore no sign that it's stable. In the other limit, if its carbon can also become graphite with no barrier, which may be too easy, the precursor alone first goes on depositing at 150 °C in rev-vdW-DF2. Only bare C atoms and chains become graphite, so any other fragments can jam the face, and delay that by over 100 K. MoO3 leaves as fast as its vapour pressure in the model allows at 625 to 650 °C in rev-vdW-DF2; 300 to 375 °C in RPBE. That rate is an upper bound, and the pressure can be several powers of ten off, so any etching, onset or end of growth there is unsure. At 325 °C in RPBE the cycles don't settle, but swing, and their mean is given. Such swings need the model's uniform layer, and may not be real. Up to 400 °C the film is etched as MoO3 in only some functionals (350 to 400 °C in RPBE), so that may be their error. At 350 °C that gas's vapour pressure is about 1e-16 Pa in rev-vdW-DF2, 1e-20 Pa in r²SCAN+rVV10, 1e-17 Pa in optB88-vdW and 1e-5 Pa in RPBE. Near or below the simulated amounts of O*, DFT's layers rebuild the face or react, so their saturation is unsure, and a real face may go on reacting. Whether rev-vdW-DF2 has a window rests on which adsorbates are assumed to crowd each other.", "rev-vdW-DF2": {"outcomes": {"50 to 275 °C": "no growth of Mo, with solid MoO2 favoured", "300 to 650 °C": "self-limited growth"}, "°C": [100, 150, 200, 250, 300, 350, 400], "Mo in a cycle": [0, 0, 0, 0, 2.8, 1.9, 1.9], "Mo from the precursor alone, with no sink for its carbon": [0.0064, 0, 0, 0, 0, 0, 0], "Mo from the precursor alone, if its residues can form solids, and its carbon graphite, with no barrier": [0.0073, 1.1, 3.2, 32, 110, 85, 86], "C left in broken ligands by its first dose": [6.3, 13, 12, 10, 11, 11, 11], "at_275_°C_where_the_cycles_give_no_growth": {"left_on_each_nm2": {"O*": 11, "MoO3*": 3.7, "MoO(CH2CHCH2)*": 2.4, "MoO2*": 0.97}}}, "r²SCAN+rVV10": {"outcomes": {"50 to 300 °C": "no growth of Mo, with solid MoO2 favoured", "325 °C": "self-limited growth, with solid MoO2 favoured", "350 to 650 °C": "self-limited growth"}, "°C": [100, 150, 200, 250, 300, 350, 400], "Mo in a cycle": [0, 0, 0, 0, 0, 2.7, 1.7], "Mo from the precursor alone, with no sink for its carbon": [0.013, 0, 0, 0, 0, 0, 0], "Mo from the precursor alone, if its residues can form solids, and its carbon graphite, with no barrier": [0.01, 0.57, 5.6, 110, 1300, 8200, 28000], "C left in broken ligands by its first dose": [6.5, 11, 13, 12, 11, 11, 10], "at_300_°C_where_the_cycles_give_no_growth": {"left_on_each_nm2": {"O*": 11, "MoO(CH2CHCH2)*": 3.0, "MoO2*": 2.6, "MoO3*": 2.4}}}, "optB88-vdW": {"outcomes": {"50 to 250 °C": "no growth of Mo, with solid MoO2 favoured", "275 to 325 °C": "self-limited growth, with solid MoO2 favoured", "350 to 650 °C": "self-limited growth"}, "°C": [100, 150, 200, 250, 300, 350, 400], "Mo in a cycle": [0, 0, 0, 0, 3.5, 3.4, 2.6], "Mo from the precursor alone, with no sink for its carbon": [0.0066, 0, 0, 0, 0, 0, 0], "Mo from the precursor alone, if its residues can form solids, and its carbon graphite, with no barrier": [0.0067, 0.17, 1.1, 1.6, 0.47, 0.96, 11], "C left in broken ligands by its first dose": [7.1, 12, 12, 11, 10, 10, 10], "at_250_°C_where_the_cycles_give_no_growth": {"left_on_each_nm2": {"O*": 14, "MoO3*": 3.4, "MoO(CH2CHCH2)*": 1.8, "MoO(Cp)*": 1.1}}}, "RPBE": {"outcomes": {"50 to 275 °C": "no growth of Mo, with solid Mo4O11 favoured", "300 to 325 °C": "self-limited growth", "350 to 650 °C": "etching"}, "°C": [100, 150, 200, 250, 300, 350, 400], "Mo in a cycle": [0, 0, 0, 0, 2.4, -0.93, -1.7], "Mo from the precursor alone, with no sink for its carbon": [0, 0, 0, 0, 0, 0, 0], "Mo from the precursor alone, if its residues can form solids, and its carbon graphite, with no barrier": [0, 0, 0, 0, 0, 0.0068, 0.008], "where_the_layer_swings_from_cycle_to_cycle_so_that_the_last_ones'_mean_is_given": "325 °C", "C left in broken ligands by its first dose": [10, 9.3, 9.8, 9.0, 8.9, 9.6, 9.8], "at_275_°C_where_the_cycles_give_no_growth": {"left_on_each_nm2": {"O*": 12, "MoO3*": 3.8, "MoO(CH2CHCH2)*": 2.1, "Mo*": 0.95}}}, "rev-vdW-DF2, if every adsorbate crowds every other": {"50 °C": "no growth of Mo, with solid MoO2 favoured", "75 to 425 °C": "no growth of Mo, with solid C favoured", "450 °C": "no growth of Mo, with solid MoO2 favoured", "475 to 600 °C": "self-limited growth, with solid Mo2C favoured", "625 to 650 °C": "self-limited growth"}}, "one_simulated_cycle": {"about": "Cycle 4 of rev-vdW-DF2's simulation at 350 °C, on each nm². Only the largest amounts are given.", "doses": [{"dose": "Mo(CH2CHCH2)Cp(CO)2", "gases_given_off_less_taken_up": {"H2(g)": 6.8, "CO(g)": 4.4, "Mo(CH2CHCH2)Cp(CO)2(g)": -1.9, "CH3CHCH2(g)": 0.79, "CH2CCH2(g)": 0.092, "CO2(g)": 0.084}, "left_after_its_purge": {"C2*": 5.8, "MoO2*": 3.0, "O*": 1.4, "MoO3*": 1.1, "Mo*": 0.72}}, {"dose": "O2", "gases_given_off_less_taken_up": {"O2(g)": -18, "CO2(g)": 12}, "left_after_its_purge": {"O*": 12, "MoO3*": 3.2, "MoO2*": 0.96, "Mo*": 0.72}}, {"dose": "H2", "gases_given_off_less_taken_up": {"H2(g)": -12, "H2O(g)": 12}, "left_after_its_purge": {"MoO2*": 3.2, "O*": 1.4, "MoO3*": 1.2, "Mo*": 0.72}}]}, "simulated_window_up_to_400_°C": {"rev-vdW-DF2": "300 to 400 °C", "r²SCAN+rVV10": "350 to 400 °C", "optB88-vdW": "350 to 400 °C", "RPBE": "300 to 325 °C", "agreement": "All have one, but no temperature is in all of them.", "rev-vdW-DF2, if every adsorbate crowds every other": "none", "what the precursor's own deposition leaves of each window if its carbon can also become graphite with no barrier": {"rev-vdW-DF2": "none", "r²SCAN+rVV10": "none", "optB88-vdW": "none", "RPBE": "300 to 325 °C"}, "caveat": "Within rev-vdW-DF2's window, a long dose of the precursor by itself favours solid MoC. It might go on decomposing on that solid, which the model can't show, so a real window may end far lower.", "solids_within_a_cycle": "At 350 °C rev-vdW-DF2 favours solid C after Mo(CH2CHCH2)Cp(CO)2, by 0.54 eV an atom; and MoO2 after O2, by 1.55 eV an atom. The model keeps such atoms on top, for another dose to remove, so a real film may be less pure, or that solid.", "self-limited growth, without the window's other conditions": {"rev-vdW-DF2": "300 to 400 °C", "r²SCAN+rVV10": "325 to 400 °C", "optB88-vdW": "275 to 400 °C", "RPBE": "300 to 325 °C"}}}